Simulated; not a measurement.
{"property": "hyperfine couplings of a paramagnetic defect, as ESR and ENDOR would see them", "host": "polar orthorhombic HfO₂", "formula": "HfO2", "defect": "Si on a site of Hf", "symbol": "Si_Hf", "charge": -1, "spin_S": "1/2", "method": "Every coupling is calculated by DFT, and not measured, in the plane-wave PAW program VASP 6.6.1 (a patched build), with the tensors as in Szász, Hornos, Marsman and Gali (Phys. Rev. B 88, 075202). Each is under its method's name: the screened hybrid HSE06; DD-PBE0, an unscreened hybrid with a share of 1/ε∞ = 0.212 of exact exchange (with ε∞ from r²SCAN in our DFT code); the meta-GGA r²SCAN; or the GGA PBEsol. With less exact exchange a trapped carrier tends to spread further. The cell has 144 sites, on r²SCAN's lattice from our DFT code, with the Γ point alone, a cutoff of 400 eV and the PAW files Hf_sv, O and Si_GW. The starting structure and the spin came from an earlier search over sites, shapes and spins, in r²SCAN and HSE06 in our DFT code. HSE06 relaxed it at that spin, aiming at forces under 0.05 eV/Å. Each method was then made self-consistent at that one structure and spin, from HSE06's orbitals. The contact term includes VASP's perturbative term for the core's polarisation at O, which VASP finds with a GGA's potential in every method. It leaves out the frozen core's polarisation at Hf and Si. No quadrupole coupling is given for Hf, as the field gradient there depends too much on the PAW file or on spin–orbit coupling. The calculation is scalar-relativistic, with no spin–orbit coupling, and so has no g shift and no orbital term. It has no vibrations either. Nuclear spins, moments and abundances are from EasySpin's table, after Stone (IAEA INDC(NDS)-0658 and 0650).", "lab_check": "For nuclei other than transition-metal guests' own, the method passed its check against 73 measured couplings of 45 centres: HSE06's median error in a coupling's size was 7%, with 65 within 30%. DD-PBE0's was 7%, r²SCAN's 10% and PBEsol's 19%. HSE06's median error in 16 measured quadrupole couplings' sizes was 8%, and 58 of 71 centres had the point group of their source's model. Signs weren't checked, and many of the measured values were read from abstracts or from others' tables. Another 8 measured centres have no finished calculation.", "known_error": "In tests in HSE06 on a few centres, the largest coupling of the atom with the most spin changed by up to 7% in a cell twice as large (5 centres, in SiC, AlN, Si₃N₄ and HfO₂), by up to 3% with a higher cutoff and finer grids (9 centres), and by under 1% when relaxed further (10). In the first two of those tests, weaker couplings changed by up to 11% and 6%. All of those were at the Γ point. For five more centres in smaller cells of InGaZnO₄, In₂O₃ and ZnO, three of them at a mean-value point, the higher cutoff and finer grids changed none by over 4%. In narrower gaps the spin reaches further, and the errors are larger: for Se⁺ in Si, in PBEsol, 512 sites on a mesh changed the nearest Si's coupling by about 20%, and a weaker one by over a factor of two. Each PAW file was tested on a few small radicals or free ions, against all-electron X2C in PySCF in the same functional, with the coupling's operator by our own code. Each isotope below has VASP's error in a for the worst test with s-like spin, and for the worst with pure p or d spin, whose a comes from polarisation alone, where there was such a test. Those errors are percentages of the all-electron HSE06 value, and a positive one lies on the side away from zero. With p or d spin, much of r²SCAN's and PBEsol's difference from HSE06 in a is this error in the core's treatment, so b and the atoms' spins compare the functionals more fairly. The field gradients weren't tested in that way. Quadrupole couplings of B, Zn, Ga, Ge and In may be somewhat off. Searching 61 defects again, with three times the random moves, found a lower state at 7 of their 183 stable charges (4%).", "definitions": "Couplings are for H = S·A·I, with the state's whole spin S, and include the sign of the isotope's magnetic moment. The isotropic part a is the contact term. The axial part b is half of the dipolar principal value of largest size, so an axial tensor has a + 2b along its axis and a − b across it. At g = 2, 28.0 MHz splits a line by 1 mT. Vzz is the electric field gradient's principal value of largest size, and η is |Vxx − Vyy|/|Vzz|. In the methods other than HSE06, b and Vzz are from the principal values whose axes lie nearest to HSE06's. An atom's spin is the net spin, in electrons, of all the space that is nearer to it than to any other atom, so a vacancy's is shared among its neighbours. The parts by angular momentum are those within its PAW sphere, which misses much of a diffuse orbital and can take in some of a neighbour's. Places are in Å from the defect's middle. They and the axes are in the Cartesian frame of the primitive cell below. A small v is a vacancy.", "notes": ["In the search for starts this host's cell held electrons even around isovalent Zr, so a weakly held electron may be partly the host's own."], "structure_in_HSE06": {"in_words": "One Si lies 0.60 Å from a 7-fold site of Hf, with 3 O at 1.68 to 1.71 Å.", "atoms_as_element_x_y_z_spin": ["Si 0.00 0.00 0.00 0.60", "O -0.99 1.17 -0.70 0.07", "O 0.32 0.50 1.59 0.04", "O 1.48 0.43 -0.74 0.05", "O 1.09 -1.96 1.22 0.04", "O -1.70 -1.55 1.20 0.05", "O 1.04 -2.12 -1.50 0.04"]}, "spin_on_all_atoms_by_element": {"HSE06": {"Hf": 0.05, "O": 0.35, "Si": 0.6}, "DD-PBE0": {"Hf": 0.05, "O": 0.35, "Si": 0.6}, "r²SCAN": {"Hf": 0.06, "O": 0.34, "Si": 0.6}, "PBEsol": {"Hf": 0.08, "O": 0.37, "Si": 0.55}}, "isotopes": {"²⁹Si": {"I": "1/2", "γ/2π_MHz/T": -8.465, "natural_abundance_percent": 4.6832, "tests_on_radicals": {"with s-like spin": {"all_electron_a_in_HSE06_MHz": -416, "VASP's_error_percent": {"HSE06": 1, "r²SCAN": -5, "PBEsol": 2}}, "with pure p spin": {"all_electron_a_in_HSE06_MHz": -145, "VASP's_error_percent": {"HSE06": 3, "r²SCAN": -15, "PBEsol": 8}}, "VASP's_error_in_b_in_HSE06_percent": -1}}, "¹⁷O": {"I": "5/2", "γ/2π_MHz/T": -5.774, "Q_barn": -0.0256, "natural_abundance_percent": 0.038, "tests_on_radicals": {"with s-like spin": {"all_electron_a_in_HSE06_MHz": -275, "VASP's_error_percent": {"HSE06": 3, "r²SCAN": 15, "PBEsol": 6}}, "with pure p spin": {"all_electron_a_in_HSE06_MHz": -58.8, "VASP's_error_percent": {"HSE06": 5, "r²SCAN": 69, "PBEsol": 19}}, "VASP's_error_in_b_in_HSE06_percent": 2}}, "¹⁷⁷Hf": {"I": "7/2", "γ/2π_MHz/T": 1.728, "Q_barn": 3.37, "natural_abundance_percent": 18.6, "tests_on_radicals": {"with pure d spin": "none", "with s-like spin": {"all_electron_a_in_HSE06_MHz": 511, "VASP's_error_percent": {"HSE06": 10, "r²SCAN": 10, "PBEsol": 12}}, "VASP's_error_in_b_in_HSE06_percent": -7}}}, "about_the_shells": "No symmetry was imposed on the runs. The approximate point group has those of the crystal's operations that keep the nearby atoms within 0.07 Å (0.2 Å in a flexible network, if its bonds match), and the main spins and their couplings within 15%, in HSE06 or on a mesh if one was run. Spins and tensors are averaged over it, since the supercell and its k-point often have less symmetry than the defect. Where they split like nuclei by more than that, the group found is too low. A shell is the nuclei of one element that lie about as far from the defect's middle and whose principal values match within about 5% of the largest, by symmetry or by chance. Its values are their mean, and its place, neighbours and axis are those of one of them. Only the defect's own atoms, those with the most spin and the most strongly coupled are given, and none that lies nearly as close to the defect's image in the next cell. The values are for one frozen structure, whose spin can be gathered on fewer atoms than ESR finds. A real centre that hops or tunnels between like distortions shows their average, and one on another of the host's sites may differ.", "approximate_point_group": "C1", "shells": [{"nucleus": "²⁹Si", "count": 1, "role": "the defect's own and the one with the most spin in HSE06", "place_Å": "0.00 0.00 0.00", "neighbours": "3 O at 1.68 to 1.71 Å", "spin_on_each_atom": {"HSE06": 0.601, "DD-PBE0": 0.596, "r²SCAN": 0.6, "PBEsol": 0.552}, "spin_in_its_sphere_in_HSE06": {"s": 0.189, "p": 0.169, "d": 0.007}, "isotropic_a_MHz": {"HSE06": -1781, "DD-PBE0": -1769, "r²SCAN": -1763, "PBEsol": -1642}, "axial_b_MHz": {"HSE06": -58.2, "DD-PBE0": -57.6, "r²SCAN": -57.5, "PBEsol": -51.6}, "principal_values_in_HSE06_MHz": [-1898, -1723, -1722], "axis_of_b_in_HSE06": "0.28 0.94 0.17"}, {"nucleus": "¹⁷O", "count": 1, "place_Å": "-0.99 1.17 -0.70", "from_the_nearest_atom_with_the_most_spin_Å": 1.68, "neighbours": "1 Si at 1.68 Å and 2 Hf at 2.17 to 2.22 Å", "spin_on_each_atom": {"HSE06": 0.066, "DD-PBE0": 0.066, "r²SCAN": 0.064, "PBEsol": 0.065}, "spin_in_its_sphere_in_HSE06": {"s": 0.008, "p": 0.047}, "isotropic_a_MHz": {"HSE06": -68.4, "DD-PBE0": -68.0, "r²SCAN": -69.5, "PBEsol": -65.6}, "core's_part_of_a_in_HSE06_MHz": 7.43, "axial_b_MHz": {"HSE06": -10.7, "DD-PBE0": -10.7, "r²SCAN": -10.5, "PBEsol": -9.91}, "principal_values_in_HSE06_MHz": [-89.7, -58.1, -57.2], "axis_of_b_in_HSE06": "-0.14 0.98 -0.14", "quadrupole_coupling_eQVzz/h_MHz": {"HSE06": 3.26, "DD-PBE0": 3.23, "r²SCAN": 3.1, "PBEsol": 3.01}, "η_in_HSE06": 0.99}, {"nucleus": "¹⁷O", "count": 1, "place_Å": "1.48 0.43 -0.74", "from_the_nearest_atom_with_the_most_spin_Å": 1.71, "neighbours": "1 Si at 1.71 Å and 2 Hf at 2.11 to 2.23 Å", "spin_on_each_atom": {"HSE06": 0.049, "DD-PBE0": 0.049, "r²SCAN": 0.047, "PBEsol": 0.049}, "spin_in_its_sphere_in_HSE06": {"s": 0.006, "p": 0.033}, "isotropic_a_MHz": {"HSE06": -52.9, "DD-PBE0": -52.6, "r²SCAN": -53.7, "PBEsol": -49.6}, "core's_part_of_a_in_HSE06_MHz": 5.09, "axial_b_MHz": {"HSE06": -7.7, "DD-PBE0": -7.69, "r²SCAN": -7.49, "PBEsol": -7.09}, "principal_values_in_HSE06_MHz": [-68.3, -45.6, -44.7], "axis_of_b_in_HSE06": "0.76 0.63 -0.17", "quadrupole_coupling_eQVzz/h_MHz": {"HSE06": 3.31, "DD-PBE0": 3.28, "r²SCAN": 3.17, "PBEsol": 3.07}, "η_in_HSE06": 0.84}, {"nucleus": "¹⁷O", "count": 1, "place_Å": "-1.70 -1.55 1.20", "from_the_nearest_atom_with_the_most_spin_Å": 2.6, "neighbours": "3 Hf at 2.08 to 2.14 Å", "spin_on_each_atom": {"HSE06": 0.051, "DD-PBE0": 0.051, "r²SCAN": 0.049, "PBEsol": 0.052}, "spin_in_its_sphere_in_HSE06": {"s": 0.005, "p": 0.023}, "isotropic_a_MHz": {"HSE06": -49.4, "DD-PBE0": -49.0, "r²SCAN": -52.5, "PBEsol": -45.8}, "core's_part_of_a_in_HSE06_MHz": 3.25, "axial_b_MHz": {"HSE06": -5.08, "DD-PBE0": -5.1, "r²SCAN": -4.96, "PBEsol": -4.77}, "principal_values_in_HSE06_MHz": [-59.5, -44.3, -44.3], "axis_of_b_in_HSE06": "0.62 0.50 -0.61", "quadrupole_coupling_eQVzz/h_MHz": {"HSE06": -1.25, "DD-PBE0": -1.22, "r²SCAN": -1.21, "PBEsol": -1.01}, "η_in_HSE06": 0.54}, {"nucleus": "¹⁷O", "count": 1, "place_Å": "0.32 0.50 1.59", "from_the_nearest_atom_with_the_most_spin_Å": 1.7, "neighbours": "1 Si at 1.70 Å and 2 Hf at 2.09 to 2.24 Å", "spin_on_each_atom": {"HSE06": 0.038, "DD-PBE0": 0.038, "r²SCAN": 0.036, "PBEsol": 0.038}, "spin_in_its_sphere_in_HSE06": {"s": 0.004, "p": 0.027}, "isotropic_a_MHz": {"HSE06": -34.7, "DD-PBE0": -34.5, "r²SCAN": -34.6, "PBEsol": -32.7}, "core's_part_of_a_in_HSE06_MHz": 4.26, "axial_b_MHz": {"HSE06": -6.29, "DD-PBE0": -6.29, "r²SCAN": -6.07, "PBEsol": -5.9}, "principal_values_in_HSE06_MHz": [-47.3, -28.5, -28.2], "axis_of_b_in_HSE06": "0.36 0.61 0.70", "quadrupole_coupling_eQVzz/h_MHz": {"HSE06": -3.52, "DD-PBE0": -3.5, "r²SCAN": -3.44, "PBEsol": -3.27}, "η_in_HSE06": 0.94}, {"nucleus": "¹⁷O", "count": 1, "place_Å": "1.09 -1.96 1.22", "from_the_nearest_atom_with_the_most_spin_Å": 2.55, "neighbours": "3 Hf at 2.07 to 2.19 Å", "spin_on_each_atom": {"HSE06": 0.035, "DD-PBE0": 0.035, "r²SCAN": 0.034, "PBEsol": 0.035}, "spin_in_its_sphere_in_HSE06": {"s": 0.003, "p": 0.015}, "isotropic_a_MHz": {"HSE06": -25.7, "DD-PBE0": -25.4, "r²SCAN": -27.8, "PBEsol": -23.0}, "core's_part_of_a_in_HSE06_MHz": 2.32, "axial_b_MHz": {"HSE06": -3.67, "DD-PBE0": -3.66, "r²SCAN": -3.52, "PBEsol": -3.25}, "principal_values_in_HSE06_MHz": [-33.0, -22.0, -22.0], "axis_of_b_in_HSE06": "0.49 -0.52 0.70", "quadrupole_coupling_eQVzz/h_MHz": {"HSE06": 1.49, "DD-PBE0": 1.45, "r²SCAN": 1.38, "PBEsol": 1.18}, "η_in_HSE06": 0.87}, {"nucleus": "¹⁷O", "count": 1, "place_Å": "1.04 -2.12 -1.50", "from_the_nearest_atom_with_the_most_spin_Å": 2.79, "neighbours": "3 Hf at 2.06 to 2.12 Å", "spin_on_each_atom": {"HSE06": 0.041, "DD-PBE0": 0.041, "r²SCAN": 0.039, "PBEsol": 0.04}, "spin_in_its_sphere_in_HSE06": {"s": 0.003, "p": 0.015}, "isotropic_a_MHz": {"HSE06": -24.2, "DD-PBE0": -24.0, "r²SCAN": -26.5, "PBEsol": -21.8}, "core's_part_of_a_in_HSE06_MHz": 2.27, "axial_b_MHz": {"HSE06": -3.54, "DD-PBE0": -3.55, "r²SCAN": -3.6, "PBEsol": -3.26}, "principal_values_in_HSE06_MHz": [-31.3, -20.6, -20.6], "axis_of_b_in_HSE06": "-0.62 0.63 0.46", "quadrupole_coupling_eQVzz/h_MHz": {"HSE06": 1.6, "DD-PBE0": 1.57, "r²SCAN": 1.51, "PBEsol": 1.35}, "η_in_HSE06": 0.73}, {"nucleus": "¹⁷⁷Hf", "count": 1, "place_Å": "2.46 2.17 -0.08", "from_the_nearest_atom_with_the_most_spin_Å": 3.28, "neighbours": "7 O at 2.10 to 2.25 Å", "spin_on_each_atom": {"HSE06": 0.007, "DD-PBE0": 0.008, "r²SCAN": 0.008, "PBEsol": 0.01}, "spin_in_its_sphere_in_HSE06": {"d": 0.007}, "isotropic_a_MHz": {"HSE06": 10.8, "DD-PBE0": 11.0, "r²SCAN": 10.4, "PBEsol": 11.3}, "axial_b_MHz": {"HSE06": 0.79, "DD-PBE0": 0.81, "r²SCAN": 0.73, "PBEsol": 0.86}, "principal_values_in_HSE06_MHz": [12.4, 10.2, 9.83], "axis_of_b_in_HSE06": "0.16 0.77 0.62"}], "agreement_between_methods": {"about": "Each is against HSE06. The overlap is 1 − Σ|s − s′|/Σ(|s| + |s′|) over all atoms, and is 1 where their spins are the same. The counts and the mean are over the shells above that have a principal value of 5 MHz or more in HSE06, and the mean is of the changes' sizes, in the principal value whose axis lies nearest to that of HSE06's largest. DD-PBE0 has nearly HSE06's share of exact exchange in this host, so their agreement is little test.", "DD-PBE0": {"overlap_of_the_atoms'_spins": 1.0, "shells_with_the_same_sign_of_a": "8 of 8", "same_strongest_shell": true, "mean_change_in_the_largest_principal_value_percent": 1}, "r²SCAN": {"overlap_of_the_atoms'_spins": 0.99, "shells_with_the_same_sign_of_a": "8 of 8", "same_strongest_shell": true, "mean_change_in_the_largest_principal_value_percent": 3}, "PBEsol": {"overlap_of_the_atoms'_spins": 0.95, "shells_with_the_same_sign_of_a": "8 of 8", "same_strongest_shell": true, "mean_change_in_the_largest_principal_value_percent": 7}}, "host_crystal": {"space_group": "Pca2_1", "primitive_cell_Å": ["0.0000 5.0301 0.0000", "0.0000 0.0000 5.0588", "5.2461 0.0000 0.0000"], "supercell_matrix": [[-2, 1, -1], [1, -2, -1], [-1, -2, 1]], "nearest_image_Å": 12.4}, "run_times": ["a rough start in PBEsol or PBEsol+U, an HSE06 relaxation, and the couplings in HSE06 and then in the three other methods, in VASP (144 atoms): 5,364 s on 16 vCPUs (AMD EPYC)."]}